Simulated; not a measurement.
{"formula": "Ti3GeO8", "space_group": "C222", "property": "point defect", "of": {"defect": "Nb on Ti's site", "site": ["Ti", "4k", 0.25, 0.25, 0.7498]}, "method": {"name": "DD-RSH-CAM supercell at one k-point, with the atoms held where r²SCAN left them after a search in PBEsol, and corrected for its size", "program": "Our DFT code for the hybrid's energies, with VASP 6.6.1 for the search and the defect's orbitals, our DFT code for the band gap and the permittivities, and pydefect 0.10.1 for the correction", "known_error": "Seventeen donors' levels were 0.19 eV from measured ones on average, but the six deeper than 0.1 eV were 0.4 off and the worst 1.7. Those checks against measurement, and any on this hybrid's levels in the notes, took its energies from VASP, and weren't repeated with our DFT code's, which are used here."}, "notes": ["Charges from +1 to −1 were calculated, in a supercell of 72 atoms whose images lie 9.6 Å apart. There, at one mean-value k-point, away from Γ, VASP relaxed eleven defect structures with PBEsol, and then, with r²SCAN, the best at each charge that the defect held. A relaxation stops, often at its first step in the second functional, once it is predicted to gain under 4 meV more in the first or 8 meV in the second, and that gain is counted. One that runs out of steps may have up to 50 meV left. The size correction (after Kumagai and Oba) uses a static permittivity of 21 to 34 by axis. Of two sites it is on the one that is lowest at a charge of +1, by 0.03 eV in PBEsol. Its other charges were started only there, and on another site its levels may differ.", "Only the nearest neighbours are listed, so longer bonds may be left out.", "The remaining notes are on the crystal's structure and ground state.", "The gap in r²SCAN is typically 20 to 30% too narrow, by our tests."], "caution": "Some of these results are doubtful; see the notes after them.", "structure": {"cell": {"a": 5.296, "b": 9.565, "c": 5.297}, "sites": [["Ti", "2a", 0, 0, 0], ["Ti", "4k", 0.25, 0.25, 0.7498], ["Ge", "2c", 0.5, 0, 0.5], ["O", "4g", 0, 0.2047, 0], ["O", "4h", 0, 0.301, 0.5], ["O", "8l", 0.2472, 0.4593, 0.7456]], "relaxed_in": "r²SCAN", "starting_structure": "a calculated one from the Alexandria database"}, "values": {"host_band_gap_eV": 5.08, "stable_charges": [1, 0], "further_charges_may_be_stable": true, "transition_levels": [{"charges": "+1/0", "above_valence_band_eV": 4.68, "below_conduction_band_eV": 0.4}]}, "ground_state": {"method": "r²SCAN", "program": "our DFT code", "energy_above_hull_meV_per_atom": 30, "magnetic_order": "none"}, "notes_on_the_results": {"notes": ["VASP then ran DD-RSH-CAM on three of the defect's structures and on the perfect cell, with the atoms held. Those are the states that were stable in r²SCAN or might become so, with any other spin that lay lowest in PBEsol but that neither of the two could hold, and the hybrid hasn't tested any other charge. The valence-band top is the perfect cell's highest level, moved by r²SCAN's step from its k-point to the true top, and the gap of 5.1 eV is DD-RSH-CAM's by our DFT code. DD-RSH-CAM's share of exact exchange falls from 100% at short range to 18% at long range, which is the inverse of the crystal's electronic permittivity, and is half way between at 0.3 Å. Where a band edge is made of d levels whose shell isn't full, DD-RSH-CAM's gap can be far too wide: by 1 to 3 eV in the monoxides from MnO to NiO (Liu et al., 2020, J. Phys.: Condens. Matter 32, 015502). In our tests it is 0.7 eV too wide in TiO₂, whose shell is empty, and in LiCoO₂, whose cobalt has no moment, it is 6.5 eV where HSE06 gives 4.2. Our DFT code then ran each of VASP's DD-RSH-CAM supercells again, with its own PAW files, starting from VASP's spins, and sought no other spin. The hybrid's energies and forces, the potentials for its size corrections and the perfect cell's levels are all our DFT code's. VASP's runs give only the shapes and heights of the defect's orbitals, which decide whether a state counts, and the atoms' shares of the spin.", "As the Fermi level rises through the gap, the defect's charge goes from +1 to 0. (+1/0) lies 4.68 eV above the valence-band top and 0.40 eV below the conduction-band bottom. No negative state was found to be stable in the gap (but no starting structure put a second electron into the first one's distortion).", "Counting from the valence-band top, the study from r²SCAN's energies, in HSE06's gap of 4.0 eV, has (+1/0) at 3.94 eV. That puts (+1/0) 0.03 eV below HSE06's conduction-band bottom. That study's energy at a charge of 0 isn't plain r²SCAN's, whose self-interaction tends to spread a carrier. The trapped electron's energy is taken from its orbital, as calculated in the same structure without that carrier. Not all of that study's levels are settled. That study's figures are by VASP.", "At a charge of +1, it has 6 O at 1.95 to 2.05 Å, where Ti had 6 O at 1.92 to 2.00 Å. At a charge of 0, with one unpaired electron and 90% of the atoms' spin on one Ti, it has 6 O at 1.93 to 2.06 Å, where Ti had 6 O at 1.92 to 2.00 Å.", "At a charge of 0, DD-RSH-CAM leaves a force of 1.6 eV/Å, net of any in the perfect cell, on an atom, so that state might gain up to some tenths of an eV by relaxing.", "Where Nb has a partly filled d or f shell, its levels are less sure, since its structures and spins come from semilocal functionals, and a hybrid too can misplace such a shell. At a charge of −1 the extra electrons spread widely from each of the search's usual starting structures that settled in PBEsol, whose conduction band lies too low. So four distorted starting structures were relaxed again at a k-point where that band lies 0.20 eV higher. None gave a settled structure with those electrons localised in the gap. A DX centre isn't ruled out."]}, "run_times": {"this_property": ["Our DFT code, r²SCAN DFPT permittivity and Born charges with their ground state (12 atoms, 5×5×5 k-mesh, further k-points of its own for the field's response): 22 s on 4 vCPUs (Intel Xeon 6975P-C).", "Our DFT code, RPA@r²SCAN dielectric matrix at one q-point with its ground state (12 atoms, 6 k-points, 1,204 empty bands, 150 eV screening cutoff): 60 s on 16 vCPUs (AMD EPYC).", "Our DFT code, DD-RSH-CAM single point (12 atoms, 90 k-points): 37 s on 16 vCPUs (AMD EPYC).", "Our DFT code, DD-RSH-CAM's screened stand-in single point with band energies (12 atoms, 90 k-points, bands at 4 k-points): 1.7 min on 16 vCPUs (AMD EPYC).", "Our DFT code, r²SCAN single point (12 atoms, 72 k-points): 13 s on 4 vCPUs (Intel Xeon Platinum 8259CL).", "Our DFT code, HSE06 single point with band energies (12 atoms, 90 k-points, bands at 4 k-points): 68 s on 16 vCPUs (AMD EPYC).", "Our DFT code, r²SCAN single point with band energies (12 atoms, 162 k-points, bands at 4 k-points): 10 s on 4 vCPUs (AMD EPYC 9R45).", "Our DFT code, r²SCAN DFPT Γ-point phonons, permittivity and Born charges with their ground state (12 atoms, 5×5×5 k-mesh, further k-points of its own for the field's response): 3.0 min on 4 vCPUs (Intel Xeon Platinum 8488C).", "pydefect, finite-size charge corrections, 20 runs: 2 to 4 s each on 4 vCPUs, summing to 49 s.", "Our DFT code, DD-RSH-CAM single point of a supercell, 4 runs (72 atoms, 1 k-point): from 5.0 min to 22 min (spin-polarised) on 4 vCPUs (Intel Xeon), summing to 48 min.", "Its runs, timed or not, include those on the perfect crystal, and the semilocal search for the defect's structures."]}}